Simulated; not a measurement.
{"formula": "Mg3ZnO4", "space_group": "P-43m", "property": "surface energy and band edges", "of": {"face": "(2 1 1)", "terminations": ["MgZnO2, with Mg2O2 at 0.92 Å beneath it as cut", "Mg2O2, with MgZnO2 at 0.92 Å beneath it as cut"]}, "method": {"name": "r²SCAN on a slab", "program": "dft"}, "notes": ["The cut breaks 9.8 Mg–O (1.97 Å) and 5.9 Zn–O (1.99 Å) bonds per nm², for the two new faces together.", "The slab's two sides differ, so its energy and stress are their means, and any pair of numbers is in the order of the terminations.", "The slab is bare and stoichiometric. A learned potential (PET-OMat) chose its cut.", "The remaining notes are on the crystal's structure and ground state.", "The gap in r²SCAN is typically 20 to 30% too narrow, by our tests."], "caution": "Some of these results are doubtful; see the notes after them.", "structure": {"cell": {"a": 4.557}, "sites": [["Mg", "3c", 0, 0.5, 0.5], ["Zn", "1a", 0, 0, 0], ["O", "4e", 0.2518, 0.2518, 0.2518]], "relaxed_in": "r²SCAN", "starting_structure": "a calculated one from the Alexandria database", "slab": {"atoms": 72, "thickness_A": 16.7, "surface_cell": {"a": 6.45, "b": 7.89, "gamma": 90.0}}}, "values": {"mean_surface_energy_J_per_m2": null, "ionisation_energy_eV": null, "electron_affinity_eV": null}, "ground_state": {"method": "r²SCAN", "program": "dft", "energy_above_hull_meV_per_atom": 107, "magnetic_order": "none"}, "notes_on_the_results": {"notes": ["As cut, the slab has an electric field inside, from a polar cut or from charge that passes between its sides, and it wasn't relaxed. Another termination of this face needn't have one. Such a field tilts a slab's levels, and makes its energy depend on its thickness. So its figures are unreliable, and none is given as a value.", "The remaining notes are on the crystal's structure and ground state.", "Another structure of this formula, one from the Materials Project in space group Pm-3m, lies 85 meV per atom below the crystal."], "on_the_method": {"known_error": "None applies, since it gives no value."}}, "run_times": {"this_property": ["The learned potential PET-OMat, first guess at the structure, which DFT may not use (8 atoms): 8 s on 4 vCPUs (AMD EPYC).", "The learned potential PET-OMat, screening and relaxations of candidate slabs, 3 runs (at most 128 atoms): from 75 s (1 face) to 4.8 min (9 faces) on 16 vCPUs, summing to 7.4 min.", "r²SCAN single point, 14 runs (cell with vacuum): from 8 s (40 atoms, 6 k-points) to 2.2 min (72 atoms, 63 k-points) on 16 vCPUs, summing to 9.6 min.", "r²SCAN single point, 8 runs: from 6 s (8 atoms, 160 k-points) to 1.9 min (8 atoms, 2,205 k-points) on 4 vCPUs (Intel Xeon), summing to 4.3 min.", "r²SCAN relaxation in a fixed cell, 8 runs (cell with vacuum): from 15 s (32 atoms, 12 k-points, 4 steps) to 84 s (128 atoms, 4 k-points, 5 steps) on 16 vCPUs (Intel Xeon), summing to 6.4 min.", "r²SCAN single point with band energies, 4 runs (cell with vacuum): from 61 s (48 atoms, 20 k-points, bands at 22 k-points) to 1.9 min (72 atoms, 12 k-points, bands at 20 k-points) on 16 vCPUs, summing to 5.9 min.", "r²SCAN single point with band energies, 2 runs (8 atoms, bands at 1 k-point): 5 s (54 k-points) and 5 s (5×5×5 k-mesh) on 4 vCPUs (Intel Xeon).", "HSE06 single point with band energies (8 atoms, 54 k-points, bands at 1 k-point): 5 s on 16 vCPUs (AMD EPYC).", "HSE06 single point, 4 runs (cell with vacuum): from 40 s (32 atoms, 6 k-points) to 3.6 min (80 atoms, 4 k-points) on 16 vCPUs (Intel Xeon), summing to 6.2 min.", "Together these used 9.8 vCPU-hours.", "These runs were for 5 cuts of its faces together."]}}